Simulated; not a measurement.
{"step": "Ni(dmap)2* → Ni(dmap)* + dmap*", "covered_by": "Al*, 20 in the cell, or 12.2 a nm²", "abbreviations": {"dmap": "1-dimethylamino-2-propoxide, C5H12NO"}, "face": "NiAl(110)", "about": "Part of a network of reactions for the thermal atomic layer deposition of NiAl on itself. The slab was cut from the crystal at rev-vdW-DF2's lattice (a = 2.881 Å), and is 6.2 Å thick, with its lowest 50% of atoms held and Al and Ni outermost. In rev-vdW-DF2 it had the lowest surface energy of 8 endings of 5 low-index faces that aren't polar, each in its smallest cell, at chemical potentials midway between those of the film's equilibria with its two neighbouring solids. In rev-vdW-DF2's tests of this slab with Cl, CO and an adatom, a finer k-mesh than the energies' moved an energy of adsorption by up to 0.02 eV (1.2%), a wider cell (where the site was the same) by 0.01 eV (1.1%), and more held layers by 0.04 eV (2.9%), where the percentages are of those energies' mean size.", "method": "Plane-wave PAW DFT in our DFT code. rev-vdW-DF2 made the structures and vibrations, from starts that learned potentials proposed, and r²SCAN+rVV10, optB88-vdW and RPBE are single points on those structures. optB88-vdW is close kin to rev-vdW-DF2, so their agreement shows little. RPBE has no dispersion, so it binds large fragments too weakly, to the slab and to each other. A star marks what is adsorbed. Energies are electronic, with no zero-point energy unless they say so. PET-MAD ran with D3 dispersion. The slab is Al56Ni56, with its lowest 56 atoms held, in a cell of 1.64 nm² by 27.5 Å, with a dipole correction. Its k-mesh is 2×2 shifted for structures and 3×3 for energies, which are extrapolated from a Gaussian smearing of 0.2 eV. Each energy had a search for lower electronic states. rev-vdW-DF2's also tested for a magnet, and the other methods have spin only where it found one. In a bond or a structure the slab's atoms are marked (s) and the layer's (l), and z is from the slab's highest atom under the layer alone. Atoms count as bonded within 1.22 times the sum of their covalent radii plus 0.1 Å, and hollows of different stacking aren't told apart. Wavenumbers are with the slab held still, so by the reduced mass the stretch of a bond to one of its atoms is too low, by up to about half where that atom is much the lighter. The layer is held still too, so the stretch of a heavy atom's bond to one of its light atoms can be several times too low. The layer serves as the surface. Its atoms stay near their places in the lowest arrangement found in which all touch the slab, and none of the slab's moves by over about 1.8 Å. Each energy is taken against that layer alone. Whatever the equation names is added to the whole layer. Whether such a layer would form, or last at a process's temperature, isn't tested here. Each reactant and product is at its lowest found, in a cell of its own with the whole layer. But Ni(dmap)2* was sought by landing the free molecule, so a lower form may lie behind a barrier. A path may pass through such a form, and the values still count from the given one.", "the_layer_alone_in_rev-vdW-DF2": {"copies_by_their_bonds": {"Al to 1 Al and 2 Ni": 10, "Al to 2 Al and 1 Ni": 6, "Al to 2 Al and 2 Ni": 4}, "contacts_of_bonding_length_between_copies": {"Al–Al": 47}}, "search": "The learned potential PET-MAD began 64 scans, and refined the lowest. Another search began from a low pose of Ni(dmap)2* that DFT had relaxed. DFT tried only the lowest few paths, and a lower one may exist. Moves between sites are taken to be faster than the step.", "known_errors": ["Against 15 barriers of small molecules on Ru, Rh, Ir and NiAl, derived from measurements (three are those of functionals that match molecular beams, one of them RPBE), the mean absolute error was 0.41 eV (46% of the mean size) in rev-vdW-DF2, 0.50 (55%) in r²SCAN+rVV10, 0.35 (39%) in optB88-vdW and 0.16 (18%) in RPBE. On average rev-vdW-DF2 put the 7 from the gas 0.56 eV (77%) too low, the 5 splittings on the surface 0.29 eV (31%) too low and the 3 recombinations 0.28 eV (22%) too high. In rev-vdW-DF2, 29 differences between them of over 0.2 eV (0.87 on average) were 58% off, and 86% had the right sign. So rev-vdW-DF2 missed our pass mark (0.2 eV and 25%, with differences under 50% off and 85% right in sign). RPBE met it. Trends between faces are barely tested. No measured case had a halogen, a precursor or a large ligand, or was on Mo or a silicide.", "In all 26 whole reactions that were checked against tabulated enthalpies (of metal halides, carbonyls and RuO₄), all four methods put the way from the gaseous precursor to the film too far uphill, by a mean 1.6 to 1.9 eV a molecule (47% to 57% of the mean size). Their spread doesn't show this error, and how it's shared among the steps is unknown.", "That check is of clean faces. Among spectators only two values were checked, water's binding among O on Ru and CO's barrier to burning among O on Rh (with 0.44 of a layer, against the measured 0.5), and the mean absolute error was 0.18 eV (20% of the mean size) in rev-vdW-DF2, 0.33 (37%) in r²SCAN+rVV10, 0.18 (21%) in optB88-vdW and 0.27 (30%) in RPBE. These are too few for a pass.", "A lower arrangement may exist. A fragment that is no step's reactant has seldom had such a start.", "Of 161 random states and tops on covered faces, a search twice as long from another seed found one lower by over 0.1 eV for 29 (18%), by 1.12 eV at most, and only a higher one for 25. It found one for 1 of the 2 that had none.", "In 14 random cases with no spin in the narrower cells, VASP's r²SCAN+rVV10 gave the saddles' heights over their two ends within 0.008 eV of this program's on average (1.0% of their mean size), and 0.04 eV at worst."], "outcome": "The top is a saddle that was converged on DFT's forces, with a negative curvature along its mode. DFT relaxations from its two sides gave the structures before and after it. Those could stop at 0.05 eV/Å, so either may be a shelf and no true minimum. The saddle's mode hardly changes the reacting Ni–N distance, so it's mainly another motion, such as a turn, a slide or an approach to the slab.", "top_above_the_reactants_eV": {"covered": {"rev-vdW-DF2": 0.12, "r²SCAN+rVV10": 0.14, "optB88-vdW": 0.11, "RPBE": 0.06, "range": "0.08 eV, 74% of their mean size (0.03 eV without RPBE)"}, "clean": {"r²SCAN+rVV10": 1.1, "optB88-vdW": 0.79, "RPBE": 0.78}}, "top_above_the_free_molecule_eV": {"covered": {"rev-vdW-DF2": -2.19, "r²SCAN+rVV10": -2.65, "optB88-vdW": -2.45, "RPBE": -0.49, "range": "2.16 eV, 111% of their mean size (0.46 eV without RPBE)", "signs": "agree"}, "clean": {"r²SCAN+rVV10": -1.4, "optB88-vdW": -1.55, "RPBE": 0.49}}, "rise_of_the_top_from_the_clean_face_eV": {"r²SCAN+rVV10": -1.26, "optB88-vdW": -0.91, "RPBE": -0.97, "signs": "agree"}, "rates": {"about": "By transition-state theory, at kT/h over the highest in free energy of the top and the two sides, with no tunnelling, diffusion or count of equivalent paths. Where two fragments meet, a constant is per site, and is to be multiplied by both coverages. The adsorbate's atoms vibrate harmonically on a rigid slab, with imaginary modes and those under 50 cm⁻¹ raised to that, which understates the entropy of what is loosely bound. They leave out the layer's own vibrations and the entropy of its arrangements. The products apart have no energy here, so no rise to them is counted.", "°C": [200, 300, 400], "forward": {"rev-vdW-DF2_zero_point_change_to_the_top_eV": -0.02, "rev-vdW-DF2_prefactor_over_the_top_at_300_°C_per_s": "7.2e+12", "log10_rate_constant_per_s": {"rev-vdW-DF2": [11.8, 12.0, 12.1], "r²SCAN+rVV10": [11.5, 11.8, 11.9], "optB88-vdW": [11.8, 12.0, 12.2], "RPBE": [12.3, 12.5, 12.5], "range": [0.8, 0.7, 0.6], "range_without_RPBE": [0.3, 0.2, 0.3]}}, "from_the_gas": {"about": "Of an ideal gas that is trapped at every collision, and then either leaves or takes this step, on 15 sites a nm².", "collisions_per_site_and_s_at_10_Pa": [5000.0, 4500.0, 4200.0], "log10_chance_per_collision": {"rev-vdW-DF2": [0.0, 0.0, 0.0], "r²SCAN+rVV10": [0.0, 0.0, 0.0], "optB88-vdW": [0.0, 0.0, 0.0], "RPBE": [-0.7, -1.3, -1.8], "range": [0.7, 1.3, 1.8], "range_without_RPBE": [0.0, 0.0, 0.0]}}}, "in_rev-vdW-DF2": {"apart": {"Ni(dmap)2*": "O to 1 Al (×2)"}, "along_the_path": {"before": {"eV_against_the_top_on_the_structures_mesh": -0.12, "parting_Ni1–N12_Å": 2.08, "bonded": "O to 1 Al (×2)"}, "top": {"eV_against_the_top_on_the_structures_mesh": 0.0, "parting_Ni1–N12_Å": 2.05, "bonded": "Ni to 1 Al; O to 1 Al (×2)"}, "after": {"eV_against_the_top_on_the_structures_mesh": -3.38, "parting_Ni1–N12_Å": 3.84, "bonded": "Ni to 7 Al; O to 2 Al (×2); N to 1 Al"}}, "at_the_top": {"bonds_to_the_slab_Å": {"Ni1–Al(l)": [2.78], "O8–Al(l)": [1.83], "O27–Al(l)": [1.78]}, "own_bonds_Å": {"C2–C6": 1.52, "Ni1–O8": 2.06, "C6–O8": 1.43, "C6–C9": 1.53, "Ni1–N12": 2.05, "C9–N12": 1.49, "N12–C13": 1.48, "N12–C17": 1.48, "C21–C25": 1.52, "Ni1–O27": 1.96, "C25–O27": 1.43, "C25–C28": 1.53, "C28–N31": 1.48, "N31–C32": 1.47, "N31–C36": 1.47}, "bader_charge_e": -1.06, "bader_charges_e": {"Ni1": 0.59, "C2": 0.02, "C6": 0.49, "O8": -1.3, "C9": 0.28, "N12": -0.93, "C13": 0.31, "C17": 0.29, "C21": 0.02, "C25": 0.49, "O27": -1.33, "C28": 0.3, "N31": -0.94, "C32": 0.32, "C36": 0.33}, "work_function_eV": {"the_layer_alone": 4.48, "with_it": 3.13}, "moment_of_the_cell_μB": 1.14, "wavenumbers_cm-1": "49i 38 44 56 65 72 86 97 113 114 130 154 158 172 188 199 207 232 245 250 267 270 283 293 303 331 346 362 380 392 405 429 445 453 472 509 525 652 660 788 789 845 857 891 896 926 944 969 988 997 1010 1033 1039 1063 1067 1079 1080 1106 1115 1144 1157 1162 1173 1219 1232 1267 1274 1300 1311 1322 1328 1340 1344 1363 1366 1385 1389 1399 1401 1416 1421 1422 1426 1427 1429 1430 1437 1441 1447 1449 1451 1457 1466 2810 2849 2853 2858 2864 2884 2888 2897 2919 2932 2934 2939 2963 2987 2997 3000 3001 3005 3015 3025 3027 3037 3047 3085", "structure_Å": "Ni1 0.00 0.00 4.29; C2 -3.25 -0.23 5.74; H3 -2.55 0.51 6.14; H4 -3.68 -0.81 6.57; H5 -4.06 0.31 5.23; C6 -2.57 -1.16 4.74; H7 -3.36 -1.80 4.29; O8 -1.93 -0.41 3.70; C9 -1.53 -2.15 5.28; H10 -1.93 -2.71 6.15; H11 -1.35 -2.89 4.47; N12 -0.21 -1.55 5.61; C13 -0.23 -1.02 6.99; H14 -0.91 -0.17 7.08; H15 0.79 -0.70 7.26; H16 -0.54 -1.82 7.69; C17 0.83 -2.61 5.56; H18 0.86 -3.06 4.56; H19 0.61 -3.39 6.31; H20 1.81 -2.17 5.77; C21 -1.34 3.19 5.05; H22 -1.54 2.34 5.71; H23 -2.19 3.29 4.37; H24 -1.26 4.11 5.65; C25 -0.07 2.96 4.24; H26 0.06 3.81 3.54; O27 -0.21 1.77 3.47; C28 1.23 2.87 5.04; H29 2.05 2.79 4.30; H30 1.40 3.81 5.60; N31 1.33 1.70 5.94; C32 2.70 1.19 5.96; H33 2.76 0.31 6.62; H34 3.00 0.88 4.95; H35 3.42 1.94 6.33; C36 0.92 2.08 7.29; H37 1.54 2.92 7.67; H38 1.05 1.23 7.98; H39 -0.13 2.39 7.32; Al(l) 0.24 1.25 1.82; Al(l) -2.50 -0.24 1.97"}}, "notes": ["Ni(dmap)2* is taken as it lands from the gas, with no full bond from its Ni to the slab. A form with one may be much lower, and may be the one in which it lands on another face.", "On the clean face, the reactants are still whole on both sides of the saddle, so it only changes how they're bound. ", "Past the top further bonds part, to give Ni* + 2 dmap*, so the path doesn't end at the equation's products.", "The two faces' tops are bound in unlike ways, so their difference includes a change of path."], "run_times": ["a search for a fragment's layers with the learned potential PET-MAD (146 atoms): 3,855 s on 16 vCPUs (AMD EPYC).", "anneals by molecular dynamics, and relaxations with a learned potential, and not DFT (132 atoms): 59 s on one shared H100.", "relaxations with a learned potential, and not DFT (132 atoms): 1 s on one shared H100.", "rev-vdW-DF2 relaxation of a slab in our DFT code, 4 runs (132 atoms): 71 to 96 s each on 16 vCPUs (AMD EPYC).", "rev-vdW-DF2 single point on a slab in our DFT code, with a search for lower electronic states, 3 runs (132 atoms): 49 to 558 s each on 16 vCPUs (AMD EPYC).", "a search for a fragment's poses with the learned potential PET-MAD (171 atoms): 2,351 s on 16 vCPUs (Intel Xeon).", "a search for a step's saddles with the learned potential PET-MAD, 2 runs (171 atoms): 6,134 to 10,168 s each on 16 vCPUs (AMD EPYC).", "rev-vdW-DF2 search for a saddle and its ends in our DFT code, with the learned potential PET-MAD choosing the steps, 2 runs (171 atoms): 5,434 to 17,091 s each on 16 vCPUs (Intel Xeon).", "r²SCAN+rVV10 single point on a slab in our DFT code, with a search for lower electronic states (132 atoms): 943 s on 16 vCPUs (Intel Xeon).", "optB88-vdW single point on a slab in our DFT code, with a search for lower electronic states (132 atoms): 141 s on 16 vCPUs (Intel Xeon).", "RPBE single point on a slab in our DFT code, with a search for lower electronic states (132 atoms): 125 s on 16 vCPUs (Intel Xeon).", "rev-vdW-DF2 single point on a slab in our DFT code, with a search for lower electronic states (171 atoms): 339 s on 32 vCPUs (Intel Xeon).", "r²SCAN+rVV10 single point on a slab in our DFT code, with a search for lower electronic states (171 atoms): 306 s on 32 vCPUs (AMD EPYC).", "optB88-vdW single point on a slab in our DFT code, with a search for lower electronic states (171 atoms): 213 s on 32 vCPUs (AMD EPYC).", "RPBE single point on a slab in our DFT code, with a search for lower electronic states (171 atoms): 265 s on 32 vCPUs (Intel Xeon).", "rev-vdW-DF2 force constants of an adsorbate by finite differences in our DFT code, 7 runs (171 atoms): 1,859 to 4,294 s each on 16 vCPUs (AMD EPYC, Intel Xeon)."]}